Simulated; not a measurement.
{"formula": "BaIrF6", "space_group": "R-3", "property": "Mössbauer parameters", "of": {"nucleus": "193Ir"}, "method": {"name": "r²SCAN", "program": "dft", "known_error": "These runs use the DFT code's usual PAW data, as the ground state did."}, "notes": ["The hyperfine field rests on the calculated magnetic order, leaves out its orbital and dipolar parts, which can be as large, and isn't given as a value. It has hardly been tested at this nucleus, and may be several times off.", "Spin–orbit coupling is left out, which can move the gradients at and beside Ir. In our tests it moved some heavy elements' by next to nothing, and Bi's in Bi₂Se₃ by over half.", "The gradients are those of the magnetic state, whose order, uneven filling of the orbitals or slight distortion can give a site a gradient or an asymmetry that the structure's symmetry forbids.", "The gradient at Ir depends on how its open d shell is filled, which spin–orbit coupling, left out here, can change. In our tests on four salts of Fe with nearly degenerate d orbitals, the splittings were mostly 1.6 to 3 times too large.", "The remaining notes are on the crystal's structure and ground state.", "A crystal with this formula and space group has been made, but this one began from another, predicted structure, and needn't have the same arrangement of atoms.", "The magnetic orders were compared without spin–orbit coupling, which is strong on Ir, and can change which is lowest.", "r²SCAN can choose the wrong magnetic order, or give one to a crystal that really has none."], "caution": "The crystal's structure or ground state is in some doubt; see the notes after the results.", "values": {"sites": {"Ir": {"isomer_shift_mm_per_s": -1.66, "quadrupole_splitting_mm_per_s": 7.05, "Vzz_1e21_V_per_m2": 45.7, "asymmetry": 0, "Vzz_axis": "along c", "contact_hyperfine_field_T": null}}}, "structure": {"cell": {"a": 5.422, "c": 15.48}, "sites": [["Ba", "3a", 0, 0, 0], ["Ir", "3b", 0, 0, 0.5], ["F", "18f", 0.0168, 0.4225, 0.0917]], "relaxed_in": "r²SCAN", "starting_structure": "a calculated one from the Alexandria database"}, "ground_state": {"method": "r²SCAN", "program": "dft", "energy_above_hull_meV_per_atom": 68, "magnetic_order": "ferromagnetic", "kind_of_order_is_decided_in_this_method": false}, "notes_on_the_results": {"notes": ["The parameters are for atoms at rest. Velocities are for the γ ray of 73 keV. The splitting has the sign of eQVzz, for the ground level's tabulated quadrupole moment Q of +751 mb (Stone, IAEA, INDC(NDS)-0833, 2021).", "At Ir the calculation gives a contact hyperfine field of −46.9 T, counted as positive along the crystal's net spin moment.", "By Löwdin's projections in the DFT code, Ir's d orbitals hold 6.73 electrons, and dxy + dx²−y² − (dxz + dyz)/2 − dz² is +0.65, with z along the axis of Vzz. These counts move charge from anions to cations, so they compare only between sites with like neighbours, and to about 0.03 electron. A positive imbalance makes Vzz more positive, but uneven p orbitals, which aren't counted, often outweigh it.", "The isomer shift is against Ir metal, from the density at the nucleus by a straight line that is fitted to the measured shifts of 7 sites. So few sites make the known error itself unsure, and five of them are complex ions, which we calculated in salts of our own choice.", "The remaining notes are on the crystal's structure and ground state.", "The crystal lies 68 meV per atom above another structure of this formula, a measured one (COD 2016268) in space group R-3 too but with its atoms arranged differently.", "The magnetic order is undecided, since the lowest states are too close to rank with confidence.", "The gap depends on the order: in r²SCAN and on the same k-points, another state, with opposed spins and no net moment, has a gap that is 0.12 eV wider.", "Without a U, the gap in r²SCAN of a compound with moments on an open d shell can be several times too narrow.", "We don't give the band gap with spin–orbit coupling, which is in doubt."]}, "run_times": {"this_property": ["r²SCAN single point with electric field gradients (8 atoms, 400 k-points, spin-polarised): 76 s on 4 vCPUs (Intel Xeon).", "r²SCAN single point (8 atoms, 400 k-points, spin-polarised): 40 s on 4 vCPUs (AMD EPYC).", "Together these used 7.7 vCPU-minutes."]}}